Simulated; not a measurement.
{"formula": "Ag3Bi3SnS8", "space_group": "R-3m", "property": "electronic permittivity and Born charges", "method": {"name": "HSE06 perturbation theory, with the ions held, on the structure from r²SCAN", "program": "dft", "known_error": "In our tests of HSE06 on 19 crystals without moments, the electronic permittivity was typically 2% from the measured one, and at worst 35% too low."}, "notes": ["The indices and the reflectance, at normal incidence, hold well below the gap and above the vibrations, and the polarisability is by Clausius and Mossotti's relation. A single permittivity is a mean over directions, and the single index and the reflectance follow from the mean electronic permittivity. The principal indices are listed lowest first, and the birefringence is their spread.", "Tensors have x along a and y in the plane of a and b, and a Born tensor is that of the atom at its site's listed position, with a row for each direction of the field. An element's sites are numbered in the structure's order.", "The structure's stability wasn't tested in HSE06.", "The values leave out spin–orbit coupling.", "The remaining notes are on the crystal's structure and ground state.", "r²SCAN puts Cu's and Ag's filled d levels too high, so such a compound's gap is typically 0.6 to 1.1 eV too narrow, and can close.", "With spin–orbit coupling a gap in r²SCAN is usually too narrow, so it needn't be nearer the real one than the gap without."], "caution": "Some of these results are doubtful; see the notes after them.", "structure": {"cell": {"a": 7.962, "c": 19.09}, "sites": [["Ag", "9d", 0.5, 0, 0.5], ["Bi", "9e", 0.5, 0, 0], ["Sn", "3a", 0, 0, 0], ["S", "6c", 0, 0, 0.2481], ["S", "18h", 0.1522, 0.8478, 0.0801]], "relaxed_in": "r²SCAN", "starting_structure": "a calculated one from the Alexandria database"}, "values": {"electronic_permittivity": 11.3, "refractive_index": 3.36, "principal_refractive_indices": [2.954, 3.541, 3.541], "birefringence": 0.587, "reflectance_below_the_gap": 0.293, "electronic_polarisability_Å3_per_formula_unit": 64.5, "electronic_permittivity_tensor": [[12.5, 0, 0], [0, 12.5, 0], [0, 0, 8.72]], "born_charges_e": [{"site": "Ag", "mean": 1.84, "tensor": [[1.8, 0, 0], [0, 1.62, 0.17], [0, 0.1, 2.09]]}, {"site": "Bi", "mean": 5.38, "tensor": [[7.15, 0, 0], [0, 6.27, 0.52], [0, 0.51, 2.71]]}, {"site": "Sn", "mean": 4.07, "tensor": [[5.19, 0, 0], [0, 5.19, 0], [0, 0, 1.83]]}, {"site": "S1", "mean": -3.65, "tensor": [[-4.13, 0, 0], [0, -4.13, 0], [0, 0, -2.7]]}, {"site": "S2", "mean": -3.07, "tensor": [[-3.46, -0.41, 0.93], [-0.41, -3.94, -0.54], [0.57, -0.33, -1.81]]}]}, "ground_state": {"method": "r²SCAN", "program": "dft", "energy_above_hull_meV_per_atom": 8, "magnetic_order": "none"}, "notes_on_the_results": {"notes": ["Where the gap without exact exchange is narrow or closed, as it is here, HSE06's electronic permittivity can be far off. In our test on PbS, as HSE06 relaxed it, it was 24% too low."]}, "run_times": {"this_property": ["HSE06 single point (15 atoms, 3×3×3 k-mesh): 31 s on 16 vCPUs (Intel Xeon).", "HSE06 DFPT permittivity and Born charges with their ground state (15 atoms, 3×3×3 k-mesh, 8×8×8 k-mesh for the field's response in a reduced basis, 2×2×2 k-mesh for the exact exchange in that response): 21 min on 32 vCPUs (Intel Xeon).", "Together these used 11 vCPU-hours."]}}